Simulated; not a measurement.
{"series": "A molecule breaks one of a surface atom's bonds (the etchant: COF₂; the proton's relay: none; the surface: amorphous Si₃N₄ with 4.3 F and 4.3 NH per nm²; the site: 1; the atom's end groups at first: F; the kind of bond: one to the solid; the earlier steps' gas: HF)", "what_changes": "the number of earlier steps on that atom", "about": "These values are gathered from the members' own records, and the series may have further members that aren't given here. A pair of members is compared in the methods that have both. The methods disagree on it if two put it in opposite orders, each by more than any stated margin, and it's otherwise too close to tell if one is within that margin. Signs are counted likewise. A percentage is null where the mean size is within the margin. Agreement between methods doesn't show that they're right.", "quantities": [{"quantity": "the barrier from the lowest earlier minimum on the surface to the saddle, in eV", "methods_and_checks": ["Plane-wave PAW DFT on slabs in VASP 6.6.1, with no zero-point terms. A learned potential proposed the structures, r²SCAN+rVV10 converged them, and any other method is a single point on those. Where 17 saddles from the same search were set against experiments, mostly for small molecules on silicon and metals, r²SCAN+rVV10's energy from the gas was off by 0.38 eV on average (70% of their mean size), and too low in 16. Against seven measured activation energies of eliminations from silanes, halodisilanes and germanes in the gas, r²SCAN+rVV10 with zero-point terms was off by 0.18 eV on average (8%), and missed our mark on the changes between like reactions (0.28 eV off, or about 100% of their mean size). On those molecules ωB97M-V (7%) and CCSD(T) (5%) met our marks. The highest step of one atom's removal didn't predict the measured activation energies of eight whole etches of Si and SiO₂, and missed our mark. Three of those, all by halogens or their atoms, had a stage for which no path to a stable product was found, and the other five were off by 0.8 eV on average (about 80%). These checks, and any counts of repeated searches, are from calculations in our DFT code, another code. The quickest 26 of 28 steps that were searched afresh in both codes had the same sort of outcome, though in one a search found only a part of the path. Their r²SCAN+rVV10 barriers and other energies differed by a mean 0.018 eV (under 2%), and by at most 0.05 eV but for two reaction energies (0.13 and 0.28 eV), whose searches probably found different products. The other 2 weren't compared. RPBE has no dispersion term, so can put a state that dispersion binds, as it does a large adsorbed molecule, far too high. The methods' agreement is therefore also counted without it."], "members": [{"member": "0, (*N)₃SiF, bond to *N (a back bond)", "note": "Its own record lists a doubt. Its adsorbed state has a molecule bonded to another atom than the reacting one, and a rise from there includes any release of that. Its path starts from an adduct with the surface, whose forming wasn't followed.", "r²SCAN+rVV10": 1.13, "HSE06-D3(BJ)": 1.26, "rev-vdW-DF2": 1.03, "RPBE": 1.12}, {"member": "1, (*N)₂SiF₂, bond to *N (a back bond)", "note": "Its own record lists a doubt.", "r²SCAN+rVV10": 0.9, "HSE06-D3(BJ)": 1.12, "rev-vdW-DF2": 0.85, "RPBE": 1.4}, {"member": "2, (*N)SiF₃, bond to *N (a back bond)", "note": "Its own record lists a doubt.", "r²SCAN+rVV10": 2.02, "HSE06-D3(BJ)": 2.32, "rev-vdW-DF2": 1.99, "RPBE": 2.54}], "agreement": {"margin": 0.03, "all methods but RPBE": {"on_each_member's_sign": {"agree": 3, "disagree": 0}, "on_each_pair's_order": {"agree": 3, "disagree": 0}}, "all methods": {"on_each_member's_sign": {"agree": 3, "disagree": 0}, "on_each_pair's_order": {"agree": 2, "disagree": 1}}, "HSE06-D3(BJ) against r²SCAN+rVV10": {"on_each_member's_sign": {"agree": 3, "disagree": 0}, "on_each_pair's_order": {"agree": 3, "disagree": 0}, "mean_difference": 0.217, "mean_absolute_difference_as_percent_of_the_mean_size": 16.0, "mean_absolute_difference_in_changes_between_members_as_percent_of_their_mean_size": 15.2}, "rev-vdW-DF2 against r²SCAN+rVV10": {"on_each_member's_sign": {"agree": 3, "disagree": 0}, "on_each_pair's_order": {"agree": 3, "disagree": 0}, "mean_difference": -0.06, "mean_absolute_difference_as_percent_of_the_mean_size": 4.4, "mean_absolute_difference_in_changes_between_members_as_percent_of_their_mean_size": 6.2}, "RPBE against r²SCAN+rVV10": {"on_each_member's_sign": {"agree": 3, "disagree": 0}, "on_each_pair's_order": {"agree": 2, "disagree": 1}, "mean_difference": 0.337, "mean_absolute_difference_as_percent_of_the_mean_size": 25.4, "mean_absolute_difference_in_changes_between_members_as_percent_of_their_mean_size": 47.3}}}, {"quantity": "the largest rise on the whole way from the reactants to the products, any desorption included, in eV", "methods_and_checks": ["Plane-wave PAW DFT on slabs in VASP 6.6.1, with no zero-point terms. A learned potential proposed the structures, r²SCAN+rVV10 converged them, and any other method is a single point on those. Where 17 saddles from the same search were set against experiments, mostly for small molecules on silicon and metals, r²SCAN+rVV10's energy from the gas was off by 0.38 eV on average (70% of their mean size), and too low in 16. Against seven measured activation energies of eliminations from silanes, halodisilanes and germanes in the gas, r²SCAN+rVV10 with zero-point terms was off by 0.18 eV on average (8%), and missed our mark on the changes between like reactions (0.28 eV off, or about 100% of their mean size). On those molecules ωB97M-V (7%) and CCSD(T) (5%) met our marks. The highest step of one atom's removal didn't predict the measured activation energies of eight whole etches of Si and SiO₂, and missed our mark. Three of those, all by halogens or their atoms, had a stage for which no path to a stable product was found, and the other five were off by 0.8 eV on average (about 80%). These checks, and any counts of repeated searches, are from calculations in our DFT code, another code. The quickest 26 of 28 steps that were searched afresh in both codes had the same sort of outcome, though in one a search found only a part of the path. Their r²SCAN+rVV10 barriers and other energies differed by a mean 0.018 eV (under 2%), and by at most 0.05 eV but for two reaction energies (0.13 and 0.28 eV), whose searches probably found different products. The other 2 weren't compared. RPBE has no dispersion term, so can put a state that dispersion binds, as it does a large adsorbed molecule, far too high. The methods' agreement is therefore also counted without it."], "members": [{"member": "0, (*N)₃SiF, bond to *N (a back bond)", "note": "Its own record lists a doubt. Its adsorbed state has a molecule bonded to another atom than the reacting one, and a rise from there includes any release of that. Its path starts from an adduct with the surface, whose forming wasn't followed.", "r²SCAN+rVV10": 1.13, "HSE06-D3(BJ)": 1.26, "rev-vdW-DF2": 1.03, "RPBE": 1.53}, {"member": "1, (*N)₂SiF₂, bond to *N (a back bond)", "note": "Its own record lists a doubt.", "r²SCAN+rVV10": 0.9, "HSE06-D3(BJ)": 1.12, "rev-vdW-DF2": 0.85, "RPBE": 1.44}, {"member": "2, (*N)SiF₃, bond to *N (a back bond)", "note": "Its own record lists a doubt.", "r²SCAN+rVV10": 2.02, "HSE06-D3(BJ)": 2.32, "rev-vdW-DF2": 1.99, "RPBE": 2.54}], "agreement": {"margin": 0.03, "all methods but RPBE": {"on_each_member's_sign": {"agree": 3, "disagree": 0}, "on_each_pair's_order": {"agree": 3, "disagree": 0}}, "all methods": {"on_each_member's_sign": {"agree": 3, "disagree": 0}, "on_each_pair's_order": {"agree": 3, "disagree": 0}}, "HSE06-D3(BJ) against r²SCAN+rVV10": {"on_each_member's_sign": {"agree": 3, "disagree": 0}, "on_each_pair's_order": {"agree": 3, "disagree": 0}, "mean_difference": 0.217, "mean_absolute_difference_as_percent_of_the_mean_size": 16.0, "mean_absolute_difference_in_changes_between_members_as_percent_of_their_mean_size": 15.2}, "rev-vdW-DF2 against r²SCAN+rVV10": {"on_each_member's_sign": {"agree": 3, "disagree": 0}, "on_each_pair's_order": {"agree": 3, "disagree": 0}, "mean_difference": -0.06, "mean_absolute_difference_as_percent_of_the_mean_size": 4.4, "mean_absolute_difference_in_changes_between_members_as_percent_of_their_mean_size": 6.2}, "RPBE against r²SCAN+rVV10": {"on_each_member's_sign": {"agree": 3, "disagree": 0}, "on_each_pair's_order": {"agree": 3, "disagree": 0}, "mean_difference": 0.487, "mean_absolute_difference_as_percent_of_the_mean_size": 36.0, "mean_absolute_difference_in_changes_between_members_as_percent_of_their_mean_size": 12.5}}}, {"quantity": "the saddle's energy from the gas, in eV", "methods_and_checks": ["Plane-wave PAW DFT on slabs in VASP 6.6.1, with no zero-point terms. A learned potential proposed the structures, r²SCAN+rVV10 converged them, and any other method is a single point on those. Where 17 saddles from the same search were set against experiments, mostly for small molecules on silicon and metals, r²SCAN+rVV10's energy from the gas was off by 0.38 eV on average (70% of their mean size), and too low in 16. Against seven measured activation energies of eliminations from silanes, halodisilanes and germanes in the gas, r²SCAN+rVV10 with zero-point terms was off by 0.18 eV on average (8%), and missed our mark on the changes between like reactions (0.28 eV off, or about 100% of their mean size). On those molecules ωB97M-V (7%) and CCSD(T) (5%) met our marks. The highest step of one atom's removal didn't predict the measured activation energies of eight whole etches of Si and SiO₂, and missed our mark. Three of those, all by halogens or their atoms, had a stage for which no path to a stable product was found, and the other five were off by 0.8 eV on average (about 80%). These checks, and any counts of repeated searches, are from calculations in our DFT code, another code. The quickest 26 of 28 steps that were searched afresh in both codes had the same sort of outcome, though in one a search found only a part of the path. Their r²SCAN+rVV10 barriers and other energies differed by a mean 0.018 eV (under 2%), and by at most 0.05 eV but for two reaction energies (0.13 and 0.28 eV), whose searches probably found different products. The other 2 weren't compared. RPBE has no dispersion term, so can put a state that dispersion binds, as it does a large adsorbed molecule, far too high. The methods' agreement is therefore also counted without it."], "members": [{"member": "0, (*N)₃SiF, bond to *N (a back bond)", "note": "Its own record lists a doubt. Its adsorbed state has a molecule bonded to another atom than the reacting one, and a rise from there includes any release of that. Its path starts from an adduct with the surface, whose forming wasn't followed.", "r²SCAN+rVV10": 0.52, "HSE06-D3(BJ)": 0.77, "rev-vdW-DF2": 0.55, "RPBE": 1.53}, {"member": "1, (*N)₂SiF₂, bond to *N (a back bond)", "note": "Its own record lists a doubt.", "r²SCAN+rVV10": 0.43, "HSE06-D3(BJ)": 0.72, "rev-vdW-DF2": 0.47, "RPBE": 1.44}, {"member": "2, (*N)SiF₃, bond to *N (a back bond)", "note": "Its own record lists a doubt.", "r²SCAN+rVV10": 1.55, "HSE06-D3(BJ)": 1.91, "rev-vdW-DF2": 1.57, "RPBE": 2.54}], "agreement": {"margin": 0.03, "all methods but RPBE": {"on_each_member's_sign": {"agree": 3, "disagree": 0}, "on_each_pair's_order": {"agree": 3, "disagree": 0}}, "all methods": {"on_each_member's_sign": {"agree": 3, "disagree": 0}, "on_each_pair's_order": {"agree": 3, "disagree": 0}}, "HSE06-D3(BJ) against r²SCAN+rVV10": {"on_each_member's_sign": {"agree": 3, "disagree": 0}, "on_each_pair's_order": {"agree": 3, "disagree": 0}, "mean_difference": 0.3, "mean_absolute_difference_as_percent_of_the_mean_size": 36.0, "mean_absolute_difference_in_changes_between_members_as_percent_of_their_mean_size": 9.8}, "rev-vdW-DF2 against r²SCAN+rVV10": {"on_each_member's_sign": {"agree": 3, "disagree": 0}, "on_each_pair's_order": {"agree": 3, "disagree": 0}, "mean_difference": 0.03, "mean_absolute_difference_as_percent_of_the_mean_size": 3.6, "mean_absolute_difference_in_changes_between_members_as_percent_of_their_mean_size": 1.8}, "RPBE against r²SCAN+rVV10": {"on_each_member's_sign": {"agree": 3, "disagree": 0}, "on_each_pair's_order": {"agree": 3, "disagree": 0}, "mean_difference": 1.0, "mean_absolute_difference_as_percent_of_the_mean_size": 120.4, "mean_absolute_difference_in_changes_between_members_as_percent_of_their_mean_size": 1.8}}}, {"quantity": "the adsorption energy, in eV", "methods_and_checks": ["Plane-wave PAW DFT on slabs in VASP 6.6.1, with no zero-point terms. A learned potential proposed the structures, r²SCAN+rVV10 converged them, and any other method is a single point on those. Where 17 saddles from the same search were set against experiments, mostly for small molecules on silicon and metals, r²SCAN+rVV10's energy from the gas was off by 0.38 eV on average (70% of their mean size), and too low in 16. Against seven measured activation energies of eliminations from silanes, halodisilanes and germanes in the gas, r²SCAN+rVV10 with zero-point terms was off by 0.18 eV on average (8%), and missed our mark on the changes between like reactions (0.28 eV off, or about 100% of their mean size). On those molecules ωB97M-V (7%) and CCSD(T) (5%) met our marks. The highest step of one atom's removal didn't predict the measured activation energies of eight whole etches of Si and SiO₂, and missed our mark. Three of those, all by halogens or their atoms, had a stage for which no path to a stable product was found, and the other five were off by 0.8 eV on average (about 80%). These checks, and any counts of repeated searches, are from calculations in our DFT code, another code. The quickest 26 of 28 steps that were searched afresh in both codes had the same sort of outcome, though in one a search found only a part of the path. Their r²SCAN+rVV10 barriers and other energies differed by a mean 0.018 eV (under 2%), and by at most 0.05 eV but for two reaction energies (0.13 and 0.28 eV), whose searches probably found different products. The other 2 weren't compared. RPBE has no dispersion term, so can put a state that dispersion binds, as it does a large adsorbed molecule, far too high. The methods' agreement is therefore also counted without it."], "members": [{"member": "0, (*N)₃SiF, bond to *N (a back bond)", "note": "Its own record lists a doubt. Its adsorbed state has a molecule bonded to another atom than the reacting one, and a rise from there includes any release of that. Its path starts from an adduct with the surface, whose forming wasn't followed. The gas can also bind as an adduct, at -0.60 eV in r²SCAN+rVV10.", "r²SCAN+rVV10": -0.46}, {"member": "1, (*N)₂SiF₂, bond to *N (a back bond)", "note": "Its own record lists a doubt.", "r²SCAN+rVV10": -0.47, "HSE06-D3(BJ)": -0.4, "rev-vdW-DF2": -0.38, "RPBE": 0.03}, {"member": "2, (*N)SiF₃, bond to *N (a back bond)", "note": "Its own record lists a doubt.", "r²SCAN+rVV10": -0.47, "HSE06-D3(BJ)": -0.41, "rev-vdW-DF2": -0.42, "RPBE": 0.0}], "agreement": {"margin": 0.03, "all methods but RPBE": {"on_each_member's_sign": {"agree": 2, "disagree": 0}, "on_each_pair's_order": {"agree": 0, "disagree": 0, "too_close_to_tell": 1}}, "all methods": {"on_each_member's_sign": {"agree": 0, "disagree": 0, "too_close_to_tell": 2}, "on_each_pair's_order": {"agree": 0, "disagree": 0, "too_close_to_tell": 1}}, "HSE06-D3(BJ) against r²SCAN+rVV10": {"on_each_member's_sign": {"agree": 2, "disagree": 0}, "on_each_pair's_order": {"agree": 0, "disagree": 0, "too_close_to_tell": 1}, "mean_difference": 0.065, "mean_absolute_difference_as_percent_of_the_mean_size": 13.8, "mean_absolute_difference_in_changes_between_members_as_percent_of_their_mean_size": null}, "rev-vdW-DF2 against r²SCAN+rVV10": {"on_each_member's_sign": {"agree": 2, "disagree": 0}, "on_each_pair's_order": {"agree": 0, "disagree": 0, "too_close_to_tell": 1}, "mean_difference": 0.07, "mean_absolute_difference_as_percent_of_the_mean_size": 14.9, "mean_absolute_difference_in_changes_between_members_as_percent_of_their_mean_size": null}, "RPBE against r²SCAN+rVV10": {"on_each_member's_sign": {"agree": 0, "disagree": 0, "too_close_to_tell": 2}, "on_each_pair's_order": {"agree": 0, "disagree": 0, "too_close_to_tell": 1}, "mean_difference": 0.485, "mean_absolute_difference_as_percent_of_the_mean_size": 103.2, "mean_absolute_difference_in_changes_between_members_as_percent_of_their_mean_size": null}}}, {"quantity": "the reaction energy, in eV", "methods_and_checks": ["Plane-wave PAW DFT on slabs in VASP 6.6.1, with no zero-point terms. A learned potential proposed the structures, r²SCAN+rVV10 converged them, and any other method is a single point on those. Where 17 saddles from the same search were set against experiments, mostly for small molecules on silicon and metals, r²SCAN+rVV10's energy from the gas was off by 0.38 eV on average (70% of their mean size), and too low in 16. Against seven measured activation energies of eliminations from silanes, halodisilanes and germanes in the gas, r²SCAN+rVV10 with zero-point terms was off by 0.18 eV on average (8%), and missed our mark on the changes between like reactions (0.28 eV off, or about 100% of their mean size). On those molecules ωB97M-V (7%) and CCSD(T) (5%) met our marks. The highest step of one atom's removal didn't predict the measured activation energies of eight whole etches of Si and SiO₂, and missed our mark. Three of those, all by halogens or their atoms, had a stage for which no path to a stable product was found, and the other five were off by 0.8 eV on average (about 80%). These checks, and any counts of repeated searches, are from calculations in our DFT code, another code. The quickest 26 of 28 steps that were searched afresh in both codes had the same sort of outcome, though in one a search found only a part of the path. Their r²SCAN+rVV10 barriers and other energies differed by a mean 0.018 eV (under 2%), and by at most 0.05 eV but for two reaction energies (0.13 and 0.28 eV), whose searches probably found different products. The other 2 weren't compared. RPBE has no dispersion term, so can put a state that dispersion binds, as it does a large adsorbed molecule, far too high. The methods' agreement is therefore also counted without it."], "members": [{"member": "0, (*N)₃SiF, bond to *N (a back bond)", "note": "Its own record lists a doubt. Its adsorbed state has a molecule bonded to another atom than the reacting one, and a rise from there includes any release of that. Its path starts from an adduct with the surface, whose forming wasn't followed. It's to the lowest product found. The path's own is -1.40 eV in r²SCAN+rVV10.", "r²SCAN+rVV10": -1.5, "HSE06-D3(BJ)": -1.31, "rev-vdW-DF2": -1.22, "RPBE": -0.37}, {"member": "1, (*N)₂SiF₂, bond to *N (a back bond)", "note": "Its own record lists a doubt. It's to the lowest product found, which is at another bond or site than the path. The path's own is -1.31 eV in r²SCAN+rVV10.", "r²SCAN+rVV10": -1.67, "HSE06-D3(BJ)": -1.46, "rev-vdW-DF2": -1.45, "RPBE": -0.85}, {"member": "2, (*N)SiF₃, bond to *N (a back bond)", "note": "Its own record lists a doubt. It's to the lowest product found. The path's own is -0.93 eV in r²SCAN+rVV10.", "r²SCAN+rVV10": -1.0, "HSE06-D3(BJ)": -0.87, "rev-vdW-DF2": -1.0, "RPBE": -1.08}], "agreement": {"margin": 0.03, "all methods but RPBE": {"on_each_member's_sign": {"agree": 3, "disagree": 0}, "on_each_pair's_order": {"agree": 3, "disagree": 0}}, "all methods": {"on_each_member's_sign": {"agree": 3, "disagree": 0}, "on_each_pair's_order": {"agree": 1, "disagree": 2}}, "HSE06-D3(BJ) against r²SCAN+rVV10": {"on_each_member's_sign": {"agree": 3, "disagree": 0}, "on_each_pair's_order": {"agree": 3, "disagree": 0}, "mean_difference": 0.177, "mean_absolute_difference_as_percent_of_the_mean_size": 12.7, "mean_absolute_difference_in_changes_between_members_as_percent_of_their_mean_size": 11.9}, "rev-vdW-DF2 against r²SCAN+rVV10": {"on_each_member's_sign": {"agree": 3, "disagree": 0}, "on_each_pair's_order": {"agree": 3, "disagree": 0}, "mean_difference": 0.167, "mean_absolute_difference_as_percent_of_the_mean_size": 12.0, "mean_absolute_difference_in_changes_between_members_as_percent_of_their_mean_size": 41.8}, "RPBE against r²SCAN+rVV10": {"on_each_member's_sign": {"agree": 3, "disagree": 0}, "on_each_pair's_order": {"agree": 1, "disagree": 2}, "mean_difference": 0.623, "mean_absolute_difference_as_percent_of_the_mean_size": 48.7, "mean_absolute_difference_in_changes_between_members_as_percent_of_their_mean_size": 180.6}}}]}